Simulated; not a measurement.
{"formula": "Mn2TaAl", "space_group": "P4/mmm", "property": "plasma frequency and Fermi velocity", "method": {"name": "r²SCAN", "program": "The DFT code and BoltzTraP2 26.3.1", "known_error": "In our tests on 28 metals, its plasma frequencies missed the measured ones by 13% in the median and were mostly too high, most of all in the magnets Fe and FeSn, at 1.7 and 2.6 times the measured."}, "notes": ["BoltzTraP2 interpolated the bands from 312 irreducible k-points. The sums over the Fermi surface are at 300 K, without spin–orbit coupling. The plasma frequency is Drude's, unscreened. All electrons are taken to have one mean free path λ, which isn't calculated. Correlations that make electrons heavier are left out.", "These are the figures of the magnetic order that is given, and can change much with that order.", "The remaining notes are on the crystal's structure and ground state.", "The magnetic orders were compared without spin–orbit coupling, which is strong on Ta, and can change which is lowest.", "r²SCAN can give a metal moments that are too large, or that the real one lacks, and can choose the wrong order.", "r²SCAN's large moments on Mn made several metals' volumes over 5% too large in our tests."], "caution": "The crystal's structure or ground state is in some doubt; see the notes after the results.", "structure": {"cell": {"a": 3.169, "c": 5.915}, "sites": [["Mn", "2g", 0, 0, 0.2488], ["Ta", "1c", 0.5, 0.5, 0], ["Al", "1d", 0.5, 0.5, 0.5]], "relaxed_in": "r²SCAN", "starting_structure": "a calculated one from the Open Quantum Materials Database"}, "values": {"plasma_frequency_eV": 4.41, "rms_fermi_velocity_1e5_m_per_s": 4.35, "resistivity_times_mean_free_path_1e-16_ohm_m2": 11.5, "lowest_plasma_frequency_eV": 4.07, "highest_plasma_frequency_eV": 4.57, "resistivity_times_mean_free_path_along_best_axis_1e-16_ohm_m2": 11.4, "resistivity_times_mean_free_path_along_worst_axis_1e-16_ohm_m2": 11.9, "spin_polarisation_of_current_percent": 25}, "ground_state": {"method": "r²SCAN", "program": "dft", "energy_above_hull_meV_per_atom": 82, "magnetic_order": "ferrimagnetic", "kind_of_order_is_decided_in_this_method": false}, "notes_on_the_results": {"notes": ["The plasma frequency is 4.57 eV in the ab plane and 4.07 along c, with a root mean square of 4.41.", "The resistivity times λ is 11.4 × 10⁻¹⁶ Ω m² in the ab plane and 11.9 along c, with a harmonic mean of 11.5.", "The mean plasma frequency is 3.49 eV for the majority spin and 2.70 eV for the minority spin, which add in squares. In these sums the two spins have 0.32 and 0.27 states per eV and atom, with root-mean-square velocities of 4.67 and 3.94 × 10⁵ m/s. With one relaxation time, the current's spin polarisation is 25%, in favour of the majority spin.", "The remaining notes are on the crystal's structure and ground state.", "Another structure of this formula, one from the Materials Project in space group Fm-3m, lies 58 meV per atom below the crystal.", "The magnetic order is undecided, since the lowest states are too close to rank with confidence."]}, "run_times": {"this_property": ["r²SCAN single point with band energies, 3 runs (4 atoms, 3,600 k-points, spin-polarised): from 13 s (bands at 320 k-points) to 17 s (bands at 312 k-points) on 16 vCPUs (Intel Xeon), summing to 44 s.", "BoltzTraP2, band interpolation and Boltzmann transport, 2 runs (4 atoms, 8 bands): 12 s (312 irreducible k-points) and 13 s (126 irreducible k-points) on 4 vCPUs (Intel Xeon).", "Together these used 13 vCPU-minutes."]}}